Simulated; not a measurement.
{"formula": "In2Mo15Se19", "space_group": "R-3c", "property": "optical response and colour of a metal", "method": {"name": "r²SCAN", "program": "dft", "known_error": "In our tests on 21 metals, its reflectance near 633 nm missed the measured one by 4 percentage points in the median, but by 19 to 28 in copper, TiN and AuAl₂, and in an earlier test by 38 in VN."}, "notes": ["The spectrum is that of independent particles, without local fields or spin–orbit coupling. The free electrons' damping isn't calculated, but taken as 0.1 eV. The transitions between bands are smeared by 0.1 eV, and their lifetimes, which would smooth peaks and dips, are left out.", "A reflectance is a flat surface's at normal incidence, and the colour is that of its mirror reflection in daylight. They and ε are means over polarisations. The film is free-standing and has that mean ε, and the sunlight is AM1.5G. The sphere is far smaller than the wavelength, and a value for a range is a mean over photon energy.", "The lowest plasmon is taken as the first energy at which ε₁ rises through zero with an ε₂ under 2, or under 5 if that zero is sharp. The strongest peak of energy loss can lie far higher. Over 8 eV ε₁ often grazes zero, so the plasmon can be many eV wide, and another zero could have counted. Its energy hasn't been tested against measurement."], "values": {"unscreened_plasma_energy_of_free_electrons_eV": 0.94, "least_unscreened_plasma_energy_over_polarisations_eV": 0.33, "polarisation_of_plasmon_and_onset": "across c", "lowest_plasmon_eV": 21.01, "interband_onset_eV": null, "reflectance_percent": {"450 nm": 40, "550 nm": 41, "633 nm": 39, "650 nm": 39}, "permittivity_at_633_nm": {"ε1": 15, "ε2": 8.4}, "interband_ε2": {"0.5 eV": 24, "0.75 eV": 12, "1 eV": 5.4, "1.25 eV": 5.1, "1.5 eV": 5.8, "2 eV": 8.7, "3 eV": 13, "5 eV": 12}, "colour_CIELAB": {"L*": 70, "a*": -1, "b*": 0, "C*": 1}, "sunlight_absorbed_by_an_opaque_piece_percent": 62, "daylight_through_a_10_nm_film_percent": 33, "width_of_hyperbolic_range_eV": 0.0, "absorption_of_a_small_sphere_in_water_um2_per_um3": {"400 to 700 nm": 7.6, "700 to 1350 nm": 2.9}, "mean_interband_ε2_from_800_to_2500_nm": 8.5}, "structure": {"cell": {"a": 9.794, "c": 58.582}, "sites": [["In", "12c", 0, 0, 0.111], ["Mo", "18e", 0.1573, 0, 0.25], ["Mo", "36f", 0.011, 0.1591, 0.7113], ["Mo", "36f", 0.0164, 0.1641, 0.9809], ["Se", "12c", 0, 0, 0.0538], ["Se", "12c", 0, 0, 0.1765], ["Se", "18e", 0.6935, 0, 0.25], ["Se", "36f", 0.0119, 0.3774, 0.6833], ["Se", "36f", 0.0115, 0.3725, 0.9522]], "relaxed_in": "r²SCAN", "starting_structure": "a measured one from the Crystallography Open Database"}, "ground_state": {"method": "r²SCAN", "program": "dft", "energy_above_hull_meV_per_atom": 23, "magnetic_order": "none"}, "notes_on_the_results": {"notes": ["The free electrons' plasma energy is 0.94 eV (1.1 across c and 0.3 along c). The plasmon is given for light polarised across c, where the crystal conducts best. That polarisation's ε₁ first rises through zero at 0.64 eV, but with an ε₂ of 16 that is too damped to count as a plasmon. The lowest zero that is sharp, or has little loss, is the plasmon at 21.01 eV.", "Up to 8 eV, the mean ε₂ of the transitions between bands has a local peak of 15 at 3.6 eV. For light polarised across c, the ε₂ of the transitions between bands is already over 1 at 0.3 eV, the lowest energy that is looked at, so no onset is given. A clear window, in which it stays under 1 just above the plasmon, is looked for only where the plasmon lies under 5 eV.", "At 633 nm, depending on the polarisation, it reflects 39% across c and 37% along c, a contrast of 3 points by the unrounded values.", "Between 0.5 and 5 eV, a small sphere of it in water absorbs with its most prominent peak at 0.87 eV, where its cross-section for each volume is 5.0 μm² per μm³ and ε is 4.3 + 8.1i for the polarisation that absorbs most. By 5 eV that cross-section has risen further, to 43. The sphere's plasmon needs ε₁ near −3.5 and a small ε₂.", "From 0.54 eV to 0.63 eV, ε₁ is negative for one polarisation and positive for another, and that is the widest of several such stretches. But to count as hyperbolic it has to be larger in size than ε₂ in both, and no such range is 0.05 eV wide. Within that stretch it comes nearest at 0.60 eV, where ε is −0.91 + 19i across c and 12 + 13i along c."]}, "run_times": {"this_property": ["r²SCAN single point with independent-particle optics (72 atoms, 49 k-points, 1,144 bands, k·p interpolation between the k-points): 8.0 min on 16 vCPUs (Intel Xeon)."]}}